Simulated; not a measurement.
{"formula": "MgZnO2", "space_group": "Pmc2_1", "property": "a dopant's or impurity's charge states, levels and formation energy", "of": {"defect": "La on Zn's site"}, "series": ["Guests on Zn's site in MgZnO2 (Pmc2_1)", "La on Zn's site in different crystals"], "results": {"r²SCAN": {"method": {"name": "r²SCAN supercell at one k-point, searched from several starting structures in PBEsol, corrected for its size, and set against HSE06's band edges, with the energies of the states that are stable or nearly so from a larger supercell of 160 atoms", "program": "VASP 6.6.1 for the supercells and the alignment of the band edges, and our DFT code for the host's permittivities, gap in HSE06 and competing phases, with our own scripts for the search, the relaxations and the size correction", "known_error": "As it's run here, 16 levels of single donors were 0.12 eV from measured ones on average, or 39% of their mean depth. It gave no value for 4 more, which may be the harder ones. The tests of the method as it's run here weren't blind: the calculation, and our rules for which values count, were refined after results on those cases had been seen, though nothing was fitted to them. With earlier builds and no larger supercell, a blind test missed our pass mark on 20 donors, whose depths were 0.15 eV from measured ones on average (75% of the mean depth). Formation energies were checked only for 8 interstitial 3d metals in Si, and were 0.43 eV (16%) from measured ones on average, and mostly too low.", "formation_energies": "They are VASP's, all raised by 0.05 eV, which is our DFT code's difference from it on single points at a charge of +1, each with its own elements. That is because VASP's PAW files here are lighter."}, "values": {"host_band_gap_in_HSE06_eV": 3.87, "stable_charges": [1, 0], "further_charges_may_be_stable": true, "transition_levels": [{"charges": "+1/0", "rests_on": "a hydrogen-like model with r²SCAN's band mass", "above_valence_band_eV": 3.78, "below_conduction_band_eV": 0.08, "kind": "shallow donor"}], "formation_energy_with_fermi_level_at_valence_band_top_eV": {"+1": -1.49, "0": 2.29}, "formation_energy_with_fermi_level_in_mid_gap_eV": 0.45, "growth_for_these_energies": {"favours_the_defect": "most", "chemical_potentials_from_elements_at_0_K_eV": {"La": -4.26, "Zn": 0.0}, "in_equilibrium_with": ["the phases into which the crystal would decompose, in its place", "elemental Zn", "solid ZnO from the Materials Project", "solid La₂O₃ from the Materials Project"]}}, "bader_charges": {"method": "Bader's partition of r²SCAN's density in our DFT code, on VASP's structures and spins, in units of e. They are usually much smaller than formal charges.", "by_the_cell's_charge": {"+1": {"guest": 2.04, "atom_that_it_replaces": 1.27, "nearest_neighbours": [{"element": "O", "count": 4, "mean_charge": -1.49, "in_the_perfect_crystal": -1.5}]}}}, "second_code": {"method": "Our DFT code repeated the stable states in r²SCAN as single points on VASP's structures and spins, with its own PAW files and its own energies of the elements. It then searched each for a lower electronic state, with the spin free and the atoms held. The structures, the band edges, any change in a larger supercell and any hydrogen-like estimate are taken from the first calculation, so those aren't checked.", "formation_energy_from_the_elements_in_mid_gap": {"VASP_eV": -3.86, "dft_eV": -3.81, "difference_as_percent": 1.4}, "search_by_charge": {"+1": "It found no state more than 0.05 eV lower."}}}, "HSE06": {"method": {"name": "HSE06 supercell at one k-point, with the atoms relaxed from where r²SCAN left them after a search in PBEsol, and corrected for its size, with r²SCAN's changes of energy in a larger supercell of 160 atoms", "program": "Our DFT code, after the semilocal runs in VASP 6.6.1, with our own scripts for the search, the relaxations and the size correction", "known_error": "As it's run here, 19 levels of single donors were 0.10 eV from measured ones on average, or 32% of their mean depth. It gave no value for 1 more, which may be the harder ones. The tests of the method as it's run here weren't blind: the calculation, and our rules for which values count, were refined after results on those cases had been seen, though nothing was fitted to them. With an earlier build of VASP, no larger supercell and the atoms held, a blind test missed our pass mark on 20 donors, whose depths were 0.13 eV from measured ones on average (59% of the mean depth)."}, "values": {"host_band_gap_eV": 3.87, "stable_charges": [1, 0], "further_charges_may_be_stable": true, "transition_levels": [{"charges": "+1/0", "rests_on": "a hydrogen-like model with r²SCAN's band mass", "above_valence_band_eV": 3.78, "below_conduction_band_eV": 0.08, "kind": "shallow donor"}]}}, "DD-RSH-CAM": {"method": {"name": "DD-RSH-CAM supercell at one k-point, with the atoms relaxed from where r²SCAN left them after a search in PBEsol, and corrected for its size, with r²SCAN's changes of energy in a larger supercell of 160 atoms", "program": "Our DFT code, after the semilocal runs in VASP 6.6.1, with our own scripts for the search, the relaxations and the size correction", "known_error": "As it's run here, 20 levels of single donors were 0.15 eV from measured ones on average, or 50% of their mean depth, and mostly too deep. The tests of the method as it's run here weren't blind: the calculation, and our rules for which values count, were refined after results on those cases had been seen, though nothing was fitted to them. With an earlier build of VASP, no larger supercell and the atoms held, a blind test missed our pass mark on 17 donors, whose depths were 0.19 eV from measured ones on average (79% of the mean depth)."}, "values": {"host_band_gap_eV": 5.73, "stable_charges": [1, 0], "further_charges_may_be_stable": true, "transition_levels": [{"charges": "+1/0", "rests_on": "a hydrogen-like model with r²SCAN's band mass", "above_valence_band_eV": 5.65, "below_conduction_band_eV": 0.08, "kind": "shallow donor"}]}}}, "agreement": "The functionals r²SCAN, HSE06 and DD-RSH-CAM agree that this defect can turn positive (a donor level), and that it is stable at a charge of +1 and 0. A level counts here however deep it is, and needn't dope the crystal. Further charges may be stable in each. The one level that can be compared is (+1/0): r²SCAN, HSE06 and DD-RSH-CAM make it shallow by the same hydrogen-like model, and differ by 1% of the gap. These results aren't independent: the hybrids start from r²SCAN's structures and spins, or from each other's, and try no other charge, and r²SCAN takes HSE06's band edges.", "formation_energy_from_the_elements_in_mid_gap": {"about": "The guest comes from its element at 0 K, and any atom that it replaces returns to its own, so no compound limits their chemical potentials. The Fermi level is in the middle of HSE06's gap, and each method has its own lowest charge there. The elements have r²SCAN's structures and magnetic orders in each method, but for weak moments and moves worth under 0.05 eV, and any change that r²SCAN found in a larger supercell is added in each. Unless it's noted otherwise, the r²SCAN and rev-vdW-DF2 values are VASP's, shifted by our DFT code's difference from it on single points in r²SCAN. The HSE06 value comes from the same code and supercells as its levels, with no dispersion forces. The rev-vdW-DF2 value comes from single points in VASP on r²SCAN's structures and spins, at each charge within 0.5 eV of the lowest in r²SCAN. HSE06's and rev-vdW-DF2's formation energies haven't been checked against measurements. HSE06's value rests on elemental La, and a hybrid is poorly suited to a metal with partly filled d bands.", "r²SCAN": {"program": "VASP, shifted towards our DFT code", "charge": 1, "energy_eV": -3.81}, "HSE06": {"program": "our DFT code", "charge": 1, "energy_eV": -3.68, "by_charge_with_fermi_level_at_valence_band_top_eV": {"+1": -5.62}}, "rev-vdW-DF2": {"program": "VASP, shifted towards our DFT code", "charge": 1, "energy_eV": -3.56}, "agreement": {"on_the_sign": "they agree", "spread_eV": 0.25, "spread_as_percent_of_the_mean_size": 7}}, "explaining_quantities": {"about": "These are for the first supercell, and the charges that came out stable, except those whose energy is only an estimate. Each functional relaxes from the last one's structure, and stops once it's predicted to gain under 8 meV more (16 in r²SCAN, after its first step), so distances may be a few hundredths of an Å off its own minimum, or still the last one's. One k-point can split bonds that should be equal, by as much as 6% for a soft centre in a narrow gap, and so a splitting of that size doesn't show a real distortion. A guest's move off its site may be false too. Orbitals are Kohn–Sham ones at the supercell's one k-point, which misses the band edges, and count from that functional's own valence-band top with no correction for the cell's charge, so they aren't transition levels. The nearest atoms needn't all be bonded.", "host_band_edges_on_r²SCAN's_structure_with_the_mean_potentials_aligned": {"r²SCAN": {"valence_band_top_eV": 0.0, "conduction_band_bottom_eV": 2.66}, "HSE06": {"valence_band_top_eV": -0.92, "conduction_band_bottom_eV": 2.95}}, "host_static_permittivity_in_r²SCAN_principal_values": [6.5, 6.9, 7.7], "r²SCAN": {"moments_and_shares": "within VASP's atomic spheres", "nearest_atoms_of_the_replaced_atom_Å": {"O": [1.97, 1.98, 1.98, 1.99]}, "by_charge": {"+1": {"nearest_atoms_Å": {"O": [2.26, 2.26, 2.26, 2.31]}, "guest_off_its_site_Å": 0.06, "largest_move_of_a_host_atom_Å": 0.32, "the_cell's_moment_μB": 0, "highest_filled_orbital": {"eV": -0.1, "percent_on_the_guest": 0}, "lowest_empty_orbital": {"eV": 3.51, "percent_on_the_guest": 3}}}}, "HSE06": {"moments_and_shares": "Hirshfeld's and Voronoi's, in our DFT code", "nearest_atoms_of_the_replaced_atom_Å": {"O": [1.97, 1.98, 1.98, 1.99]}, "by_charge": {"+1": {"nearest_atoms_Å": {"O": [2.24, 2.24, 2.25, 2.29]}, "guest_off_its_site_Å": 0.06, "largest_move_of_a_host_atom_Å": 0.3, "the_cell's_moment_μB": 0, "highest_filled_orbital": {"eV": -0.11, "percent_on_the_guest": 0}, "lowest_empty_orbital": {"eV": 4.74, "percent_on_the_guest": 2}}}}, "DD-RSH-CAM": {"moments_and_shares": "Hirshfeld's and Voronoi's, in our DFT code", "nearest_atoms_of_the_replaced_atom_Å": {"O": [1.98, 1.98, 1.98, 1.99]}, "by_charge": {"+1": {"nearest_atoms_Å": {"O": [2.23, 2.23, 2.24, 2.29]}, "guest_off_its_site_Å": 0.06, "largest_move_of_a_host_atom_Å": 0.28, "the_cell's_moment_μB": 0, "highest_filled_orbital": {"eV": -0.15, "percent_on_the_guest": 0}, "lowest_empty_orbital": {"eV": 6.63, "percent_on_the_guest": 2}}}}}, "structure": {"host": {"relaxed_in": "r²SCAN", "relaxed_by": "our DFT code", "cell": {"a": 3.265, "b": 5.614, "c": 5.153}, "sites": [["Mg", "2a", 0, 0.1706, 0], ["Zn", "2b", 0.5, 0.333, 0.5002], ["O", "2a", 0, 0.1638, 0.6163], ["O", "2b", 0.5, 0.3324, 0.1146]], "starting_structure": "an ordered model of a disordered alloy, made by putting other elements into a structure from the Materials Project or the Crystallography Open Database and relaxing it with the learned potential PET-OMat"}, "defect_in_r²SCAN": {"supercell_vectors_Å": [[-6.529, 5.614, 5.153], [-6.529, 5.614, -5.153], [-6.529, -5.614, 5.153]], "the_16_nearest_atoms_from_the_guest_by_charge_Å": {"+1": [["O", -1.86, -1.1, 0.66], ["O", 1.86, -1.1, 0.66], ["O", 0.0, 2.18, 0.61], ["O", 0.0, -0.03, -2.31], ["O", 0.0, -0.02, 2.92], ["Zn", 0.0, 1.97, 2.6], ["Mg", -1.71, -1.0, 2.63], ["Mg", 1.71, -1.0, 2.64], ["Zn", 0.0, 1.91, -2.75], ["Zn", 3.35, -0.02, -0.06], ["Zn", -3.35, -0.02, -0.06], ["Mg", 1.67, 2.93, -0.06], ["Mg", -1.67, 2.93, -0.06], ["Mg", 1.71, -2.91, -0.07], ["Mg", -1.72, -2.91, -0.07], ["Mg", 1.66, -0.96, -2.8]]}}}, "notes": {"on all the methods": ["Charges from +1 to −1 were calculated, in a supercell of 64 atoms whose images lie 10.0 Å apart. There, at one mean-value k-point, away from Γ, VASP relaxed 16 defect structures with PBEsol, and then, with r²SCAN, the best at each charge that the defect held. A relaxation stops, often at its first step in the second functional, once it is predicted to gain under 4 meV more in the first or 8 meV in the second (16 after its first step), and that gain is counted. One that runs out of steps may have up to 50 meV left. The size correction (after Kumagai and Oba) uses a static permittivity of 6.5 to 7.7 by axis. Of the structures in PBEsol, 4 began from random distortions, at a charge of +1. Where PBEsol left other forms near the best there, the lowest few were relaxed in r²SCAN too. That stage found no clearly lower state that is counted.", "Only the nearest neighbours are listed, so longer bonds may be left out.", "Every value leaves out spin–orbit coupling, which in r²SCAN hardly changes the host's gap.", "The host was relaxed with its symmetry kept. On a coarser k-mesh that both codes took, VASP's gap with the supercell's PAW files differs from our DFT code's in HSE06 by −0.040 eV (−1.0%), and in DD-RSH-CAM by −0.059 eV (−1.0%). The conduction-band bottom is set by our DFT code's gap, so depths below it from VASP's cells would change by as much against VASP's own.", "DD-RSH-CAM's share of exact exchange comes from the electronic permittivity in r²SCAN, and wasn't made self-consistent. Fitted to the screening in the random-phase approximation on r²SCAN's bands, its inverse range is 1.39 Å⁻¹.", "The search can still miss a lower structure. In 91 settled defects of a random sample, twelve further random starting structures at each charge that they held lowered the least energy at some Fermi level by over 0.1 eV in 11, in r²SCAN's first supercell. The median of those falls was 0.4 eV (17% of the gap), and the largest 1.9 eV. Counting unstable charges too, 27 of 424 states fell by over 0.1 eV. This record's values include no such further random structures.", "To scale any error here, 0.1 eV is 2.6% of this crystal's gap in HSE06. The tests and other runs of ours that the methods' notes cite mostly used earlier builds of the programs."], "on r²SCAN": ["Aligned by the mean electrostatic potential, HSE06's valence-band top lies 0.92 eV below r²SCAN's, and its conduction-band bottom 0.29 eV above r²SCAN's, whose gap is 2.66 eV with the supercell's settings. Unless it is said below, a deep level stays put while those edges move, so its depth changes by that edge's shift.", "With r²SCAN, VASP also relaxed the states that are stable or nearly so in a larger supercell, of 160 atoms whose images lie 13.1 Å apart, and corrected them likewise. That changed their energies by +0.01 eV at +1. The results include those changes, while the structures are the first cell's. Any other charge takes the change of the nearest one that was repeated. Counting from the valence-band top, the first cell alone gave (+1/0) shallow, about 0.084 eV from the conduction-band bottom by a hydrogen-like model.", "The level (+1/0) is shallow: no deeper state of its electron was found by a search that began in PBEsol, and a hydrogen-like model with a calculated band mass of 0.3 free-electron masses binds it by roughly 0.084 eV.", "At a charge of +1, it has 4 O at 2.26 to 2.31 Å, where Zn had 4 O at 1.98 Å.", "These energies put the crystal 51 meV per atom above its competing phases of other formulas, so it is taken as level with them, which narrows the chemical potentials' range or fixes them.", "Where La has a partly filled d or f shell, its levels are less sure, since r²SCAN misplaces such a shell. At a charge of −1 the extra electrons spread widely from each of the search's usual starting structures that settled in PBEsol, whose conduction band lies too low. So four distorted starting structures were relaxed again at a k-point where that band lies 1.02 eV higher. None gave a settled structure with those electrons localised in the gap. A DX centre isn't ruled out.", "O₂ is taken as no richer than at 1000 K and 1 bar, and all else is at 0 K. With the Fermi level less than 1.49 eV above the valence-band top its energy is below zero, so it would form until it had pushed the Fermi level back. No growth is in equilibrium with so unstable a crystal. ", "The supercell's shape and volume were held, and the strain around this La reaches its images, so the formation energies may be too high or too low.", "HSE06 often makes so wide a gap too narrow, by a few tenths of an eV or, in the widest, by over 2 eV, so levels may lie further from one edge or both than is given, and one just inside the true gap may be missed. The edges' error also passes into the formation energies of charged states, and of those with a shallow or localised carrier.", "The chemical potentials rest on energies at 0 K in r²SCAN, by our DFT code, of the elements, the host and any competing phases, each relaxed within its symmetry and searched for lower magnetic states in small cells. Those phases were picked from lists of known and predicted crystals by earlier calculations and learned potentials' estimates, so one may have been missed. Unmeasured cells that seem to be only the host with a little of the guest weren't counted."], "on HSE06": ["Our DFT code then relaxed the perfect cell and two of the defect's structures in HSE06, on the same lattice. The perfect cell's atoms moved by up to 0.01 Å, which gained 0.01 eV, and the defect's structures were given the same moves beforehand. The valence-band top and the gap of 3.87 eV are HSE06's by our DFT code for the crystal's own cell, whose atoms were relaxed likewise, but on a k-mesh and with its symmetry kept. That hardly changed the gap.", "At each structure's end our DFT code searched for a lower electronic state, with the net spin free. The atoms were held in that search, so it can miss a state that is lower only once they have moved. For the states that count it found none more than 0.03 eV lower.", "With r²SCAN, VASP also relaxed the states that are stable or nearly so in a larger supercell, of 160 atoms whose images lie 13.1 Å apart, and corrected them likewise. That changed their energies by +0.01 eV at +1. HSE06 wasn't run in that cell, and its energies at those charges are given the same changes. Any other charge takes the change of the nearest one that was repeated.", "As the Fermi level rises through the gap, the defect's charge goes from +1 to 0. (+1/0) is shallow: no deeper state of its electron was found, and a hydrogen-like model with a calculated band mass of 0.3 free-electron masses binds it by roughly 0.084 eV. No negative state was found to be stable in the gap.", "Counting from the valence-band top, the study from r²SCAN's energies, in the same gap, has (+1/0) shallow, about 0.084 eV from the conduction-band bottom by a hydrogen-like model.", "At a charge of +1, it has 4 O at 2.24 to 2.29 Å, where Zn had 4 O at 1.98 Å.", "In HSE06 some of the charge is in a band at a charge of 0, so that state is left out.", "The defect's own relaxation in HSE06 gained 0.02 eV at +1.", "Where La has a partly filled d or f shell, its levels are less sure, since its starting structures and spins come from semilocal functionals, and a hybrid too can misplace such a shell. At a charge of −1 the extra electrons spread widely from each of the search's usual starting structures that settled in PBEsol, whose conduction band lies too low. So four distorted starting structures were relaxed again at a k-point where that band lies 1.02 eV higher. None gave a settled structure with those electrons localised in the gap. A DX centre isn't ruled out.", "These further numbers aren't settled. A state at a charge of 0 isn't counted, since some of the charge is in a band. If it is counted, then by HSE06's own states, at +1 and 0, (+1/0) lies 0.48 eV inside the conduction band. The energy of so spread an electron depends on the cell. At its one k-point, the perfect crystal's lowest empty level lies 0.88 eV above the conduction-band bottom, and the electron gains up to 0.17 eV by exchange with itself.", "A shallow level's depth isn't the hybrid's own, since the model takes the mass and permittivity that the study in r²SCAN used. HSE06 often makes so wide a gap too narrow, by a few tenths of an eV or, in the widest, by over 2 eV, so levels may lie further from one edge or both than is given, and one just inside the true gap may be missed."], "on DD-RSH-CAM": ["Our DFT code then relaxed the perfect cell and two of the defect's structures in DD-RSH-CAM, on the same lattice. The perfect cell's atoms moved by up to 0.01 Å, which gained 0.01 eV, and the defect's structures were given the same moves beforehand. The valence-band top and the gap of 5.73 eV are DD-RSH-CAM's by our DFT code for the crystal's own cell, whose atoms were relaxed likewise, but on a k-mesh and with its symmetry kept. That widened the gap by 0.01 eV. DD-RSH-CAM's share of exact exchange falls from 100% at short range to 30% at long range, which is the inverse of the crystal's electronic permittivity, and is half way between at 0.3 Å.", "At each structure's end our DFT code searched for a lower electronic state, with the net spin free. The atoms were held in that search, so it can miss a state that is lower only once they have moved. For the states that count it found none more than 0.03 eV lower.", "With r²SCAN, VASP also relaxed the states that are stable or nearly so in a larger supercell, of 160 atoms whose images lie 13.1 Å apart, and corrected them likewise. That changed their energies by +0.01 eV at +1. DD-RSH-CAM wasn't run in that cell, and its energies at those charges are given the same changes. Any other charge takes the change of the nearest one that was repeated.", "As the Fermi level rises through the gap, the defect's charge goes from +1 to 0. (+1/0) is shallow: no deeper state of its electron was found, and a hydrogen-like model with a calculated band mass of 0.3 free-electron masses binds it by roughly 0.084 eV. No negative state was found to be stable in the gap.", "Counting from the valence-band top, the study from r²SCAN's energies, in HSE06's gap of 3.9 eV, has (+1/0) shallow, about 0.084 eV from the conduction-band bottom by a hydrogen-like model.", "At a charge of +1, it has 4 O at 2.23 to 2.29 Å, where Zn had 4 O at 1.98 Å.", "In DD-RSH-CAM some of the charge is in a band at a charge of 0, so that state is left out.", "The defect's own relaxation in DD-RSH-CAM gained 0.04 eV at +1.", "Where La has a partly filled d or f shell, its levels are less sure, since its starting structures and spins come from semilocal functionals, and a hybrid too can misplace such a shell. At a charge of −1 the extra electrons spread widely from each of the search's usual starting structures that settled in PBEsol, whose conduction band lies too low. So four distorted starting structures were relaxed again at a k-point where that band lies 1.02 eV higher. None gave a settled structure with those electrons localised in the gap. A DX centre isn't ruled out.", "These further numbers aren't settled. A state at a charge of 0 isn't counted, since some of the charge is in a band. If it is counted, then by DD-RSH-CAM's own states, at +1 and 0, (+1/0) lies 0.07 eV inside the conduction band. The energy of so spread an electron depends on the cell. At its one k-point, the perfect crystal's lowest empty level lies 0.90 eV above the conduction-band bottom, and the electron gains up to 0.57 eV by exchange with itself.", "A shallow level's depth isn't the hybrid's own, since the model takes the mass and permittivity that the study in r²SCAN used. In our tests on oxides of Zn, Cd or main-group metals, DD-RSH-CAM's gap was usually wider than the measured one, in nine of them by 0.7 eV on average. So this gap may be too wide, and levels may lie nearer one edge or both than is given."]}, "run_times": ["HSE06 single point, with a search for lower states, in our DFT code (64 atoms): 159 s on 8 vCPUs (AMD EPYC).", "HSE06 relaxation, with a search for lower states, in our DFT code, 3 runs (64 atoms): 133 to 411 s each on 8 vCPUs (AMD EPYC, Intel Xeon).", "HSE06 band edges of the host in our DFT code (8 atoms): 12 s on 16 vCPUs (AMD EPYC).", "HSE06 relaxation of the host's own cell in our DFT code (8 atoms): 16 s on 8 vCPUs (AMD EPYC).", "HSE06 band edges of the host in our DFT code (8 atoms): 24 s on 8 vCPUs (AMD EPYC).", "DD-RSH-CAM single point, with a search for lower states, in our DFT code (64 atoms): 240 s on 8 vCPUs (AMD EPYC).", "DD-RSH-CAM relaxation, with a search for lower states, in our DFT code, 3 runs (64 atoms): 191 to 508 s each on 8 vCPUs (AMD EPYC).", "DD-RSH-CAM band edges of the host in our DFT code (8 atoms): 14 s on 16 vCPUs (AMD EPYC).", "DD-RSH-CAM relaxation of the host's own cell in our DFT code (8 atoms): 81 s on 8 vCPUs (Intel Xeon).", "DD-RSH-CAM band edges of the host in our DFT code (8 atoms): 54 s on 8 vCPUs (Intel Xeon).", "HSE06 single point of a reference in our DFT code, 2 runs (2 to 4 atoms): 28 to 67 s each on 8 vCPUs (AMD EPYC).", "r²SCAN single point, with a search for lower states, in our DFT code, 2 runs (64 atoms): 28 to 29 s each on 8 vCPUs (AMD EPYC).", "r²SCAN single point of a reference in our DFT code, 2 runs (2 to 4 atoms): 5 to 6 s each on 8 vCPUs (AMD EPYC)."]}